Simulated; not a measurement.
{"formula": "Sc6InP2S3", "space_group": "C2/m", "property": "Bader charges", "method": {"name": "r²SCAN, with Bader's analysis of the density", "program": "our DFT code", "known_error": "In our tests on over 100 crystals, our DFT code's and VASP's mean charges of an element differed by 0.01 e in the median, and by about 0.3 e at most, in perchlorates, where our DFT code's match a calculation with all the electrons."}, "notes": ["Sites are numbered by element in the order of the structure's list, and are given only where an element's atoms differ by 0.05 e or more.", "A Bader charge is not an oxidation state: in a salt it's usually smaller, and in an alloy it also counts how the atoms share the space.", "Our own script averages the atoms' charges, and gives any maximum of the density on a bond between two like atoms of a non-metal or metalloid to those atoms.", "Electrons between the atoms, as in an electride, count as an atom's unless the density has a maximum there."], "values": {"mean_charges_e": {"Sc": 1.63, "In": -1.44, "P": -1.88, "S": -1.53}, "charges_of_unlike_sites_e": {"Sc1": 1.69, "Sc2": 1.64, "Sc3": 1.56}, "mean_basin_volumes_Å3": {"Sc": 11.1, "In": 31.7, "P": 27.5, "S": 26.0}}, "structure": {"cell": {"a": 16.6, "b": 3.716, "c": 7.72, "beta": 103.86}, "sites": [["Sc", "4i", 0.1717, 0, 0.5763], ["Sc", "4i", 0.1737, 0, 0.0949], ["Sc", "4i", 0.499, 0, 0.7263], ["In", "2a", 0, 0, 0], ["P", "4i", 0.3333, 0, 0.666], ["S", "2c", 0, 0, 0.5], ["S", "4i", 0.3329, 0, 0.1701]], "relaxed_in": "r²SCAN", "starting_structure": "a calculated one from the Alexandria database"}, "ground_state": {"method": "r²SCAN", "program": "our DFT code", "energy_above_hull_meV_per_atom": 102, "magnetic_order": "none"}, "run_times": {"this_property": ["Our DFT code, r²SCAN single point with Bader charges (12 atoms, 450 k-points): 25 s on 16 vCPUs (Intel Xeon)."]}}